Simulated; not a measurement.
{"formula": "BaCaSn", "space_group": "Pnma", "property": "large polarons", "method": {"name": "r²SCAN, by Fröhlich's model and Feynman's solution of it, from the band masses, the Born charges and the vibrations at Γ", "program": "dft", "known_error": "In our tests on six simple semiconductors and halides, the electrons' coupling lay within 20% of the value that follows from measurements in five (listed by Devreese, arXiv:cond-mat/0004497) and was half of it in CuCl (whose measured phonon we took from memory), and holes, edges of d or f bands and compounds of Pb, Bi or Po weren't tested."}, "notes": ["Spin–orbit coupling is left out. Where the edge is made of the p, d or f levels of Sn, it can change a mass severalfold, and the other values change with the mass.", "Masses are in electron masses, at the polar phonons' energy from each band edge, and α is the Fröhlich coupling. The model leaves out short-range forces, which can trap a carrier whatever its α.", "Here k is in the reciprocal vectors of the cell that is given."], "caution": "Some of these results are doubtful; see the notes after them.", "structure": {"cell": {"a": 8.898, "b": 5.318, "c": 9.674}, "sites": [["Ba", "4c", 0.0207, 0.25, 0.1818], ["Ca", "4c", 0.1441, 0.25, 0.5728], ["Sn", "4c", 0.2768, 0.25, 0.8929]], "relaxed_in": "r²SCAN", "starting_structure": "a calculated one from the Materials Project"}, "values": {"electron_frohlich_coupling": 0.563, "electron_polaron_binding_meV": 8.6, "electron_polaron_mass_m_e": 0.32, "hole_frohlich_coupling": 0.834, "hole_polaron_binding_meV": 13, "hole_polaron_mass_m_e": 0.73, "mean_longitudinal_polar_phonon_meV": 15}, "ground_state": {"method": "r²SCAN", "program": "dft", "energy_above_hull_meV_per_atom": 0, "magnetic_order": "none"}, "notes_on_the_results": {"notes": ["ε∞ is 14.15 and ε₀ is 26.0, and 1/ε∞ − 1/ε₀, as a mean over directions, is 0.0322. The longitudinal polar modes that screen most lie between 11 and 22 meV.", "Electrons, at Γ: the conductivity mass is 0.28, and α uses ⟨√m⟩² = 0.33. Summed over the polar modes, α is 0.56, and with a mean phonon of 15 meV the length √(ħ/2mω) is 27.5 Å. The polaron is bound by 8.6 meV, and its mass is 0.32. With the band's anisotropy, the coupling is taken to add to the polaron's mass as α = 0.69 would in a round band. By direction and band, the masses run from about 0.13 to 0.74 or more, so one mass stands for them only roughly.", "Holes, at a point near k = (0, 0.07, 0.22): the conductivity mass is 0.61, and α uses ⟨√m⟩² = 0.73. Summed over the polar modes, α is 0.83, and with a mean phonon of 15 meV the length √(ħ/2mω) is 18.5 Å. The polaron is bound by 12.8 meV, and its mass is 0.73. With the band's anisotropy, the coupling is taken to add to the polaron's mass as α = 1.04 would in a round band. By direction and band, the masses run from about 0.37 to 3.4 or more, so one mass stands for them only roughly. At Γ the valence bands are within 0.04 eV of this edge, which a parabola with that conductivity mass wouldn't be, so the holes' values are rough.", "With so narrow a calculated gap, ε∞ and a light band's mass can be far off, and the polarons' values with them.", "The remaining notes are on the crystal's structure and ground state.", "At its size, the gap in r²SCAN is typically 20 to 40% too narrow, by our tests, and can be under half the real one."]}, "run_times": {"this_property": ["r²SCAN DFPT Γ-point phonons, permittivity and Born charges with their ground state (12 atoms, 90 k-points, 360-point k-mesh for the density and further k-points of its own for the field's response): 20 s on one H100 GPU.", "r²SCAN single point with band energies, 2 runs (12 atoms, 54 k-points): 14 s (bands at 56 k-points) and 20 s (bands at 204 k-points) on 16 vCPUs (AMD EPYC).", "r²SCAN single point with band energies (12 atoms, 54 k-points, bands at 1 k-point): 15 s on 4 vCPUs (AMD EPYC).", "Together these used 10 vCPU-minutes and 20 s of an H100."]}}